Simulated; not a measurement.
{"formula": "Sc2Pt3Al", "space_group": "R-3m", "property": "plasma frequency and Fermi velocity", "method": {"name": "r²SCAN", "program": "The DFT code and BoltzTraP2 26.3.1", "known_error": "In our tests on 28 metals, its plasma frequencies missed the measured ones by 13% in the median and were mostly too high, most of all in the magnets Fe and FeSn, at 1.7 and 2.6 times the measured."}, "notes": ["BoltzTraP2 interpolated the bands from 580 irreducible k-points. The sums over the Fermi surface are at 300 K, without spin–orbit coupling. The plasma frequency is Drude's, unscreened. All electrons are taken to have one mean free path λ, which isn't calculated. Correlations that make electrons heavier are left out."], "structure": {"cell": {"a": 5.404, "c": 12.025}, "sites": [["Sc", "6c", 0, 0, 0.3722], ["Pt", "9d", 0.5, 0, 0.5], ["Al", "3a", 0, 0, 0]], "relaxed_in": "r²SCAN", "starting_structure": "a calculated one from the Alexandria database"}, "values": {"plasma_frequency_eV": 4.46, "rms_fermi_velocity_1e5_m_per_s": 5.38, "resistivity_times_mean_free_path_1e-16_ohm_m2": 13.9, "lowest_plasma_frequency_eV": 3.3, "highest_plasma_frequency_eV": 6.15, "resistivity_times_mean_free_path_along_best_axis_1e-16_ohm_m2": 7.6, "resistivity_times_mean_free_path_along_worst_axis_1e-16_ohm_m2": 23.8}, "ground_state": {"method": "r²SCAN", "program": "dft", "energy_above_hull_meV_per_atom": 62, "magnetic_order": "none"}, "notes_on_the_results": {"notes": ["The plasma frequency is 3.30 eV in the ab plane and 6.15 along c, with a root mean square of 4.46. On their own k-mesh, these sums have 0.44 states per eV and atom at the Fermi level.", "The resistivity times λ is 23.8 × 10⁻¹⁶ Ω m² in the ab plane and 7.60 along c, with a harmonic mean of 13.9."]}, "run_times": {"this_property": ["r²SCAN single point with band energies, 4 runs (6 atoms, 8×8×8 k-mesh): from 11 s (bands at 85 k-points) to 23 s (bands at 320 k-points) on 4 vCPUs (AMD EPYC), summing to 70 s.", "r²SCAN single point with band energies (6 atoms, 8×8×8 k-mesh, bands at 580 k-points): 9 s on 16 vCPUs (AMD EPYC).", "BoltzTraP2, band interpolation and Boltzmann transport, 3 runs (6 atoms, 5 bands): from 3 s (85 irreducible k-points) to 5 s (580 irreducible k-points) on 4 vCPUs (AMD EPYC), summing to 11 s.", "Together these used 7.8 vCPU-minutes."]}}